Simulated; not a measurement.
{"formula": "C7H8S3", "space_group": "P2_12_12_1", "property": "Bader charges", "method": {"name": "r²SCAN+rVV10, with Bader's analysis of the density", "program": "our DFT code", "known_error": "In our tests on over 100 crystals, our DFT code's and VASP's mean charges of an element differed by 0.01 e in the median, and by about 0.3 e at most, in perchlorates, where our DFT code's match a calculation with all the electrons."}, "notes": ["Sites are numbered by element in the order of the structure's list, and are given only where an element's atoms differ by 0.05 e or more.", "A Bader charge is not an oxidation state: in a salt it's usually smaller, and in an alloy it also counts how the atoms share the space.", "Our own script averages the atoms' charges, and gives any maximum of the density on a bond between two like atoms of a non-metal or metalloid to those atoms.", "The remaining notes are on the crystal's structure and ground state.", "In a crystal of molecules, the gap in r²SCAN+rVV10 was typically 35 to 45% narrower than by G₀W₀ in our tests."], "values": {"mean_charges_e": {"C": -0.14, "H": 0.07, "S": 0.14}, "charges_of_unlike_sites_e": {"C1": -0.09, "C2": -0.26, "C3": -0.1, "C4": 0.04, "C5": -0.14, "C6": -0.27, "C7": -0.13, "H1": 0.05, "H2": 0.13, "H3": 0.05, "H4": 0.03, "H5": 0.02, "H6": 0.03, "H7": 0.13, "H8": 0.08, "S1": 0.07, "S2": 0.3, "S3": 0.04}, "mean_basin_volumes_Å3": {"C": 10.0, "H": 6.2, "S": 25.6}}, "structure": {"cell": {"a": 7.995, "b": 8.131, "c": 12.256}, "sites": [["C", "4a", 0.0267, 0.1947, 0.2573], ["C", "4a", 0.0996, 0.4988, 0.8165], ["C", "4a", 0.1462, 0.0886, 0.0736], ["C", "4a", 0.1571, 0.2099, 0.1677], ["C", "4a", 0.1958, 0.5281, 0.4511], ["C", "4a", 0.2113, 0.5998, 0.992], ["C", "4a", 0.2386, 0.4132, 0.8494], ["H", "4a", 0.0199, 0.0702, 0.2906], ["H", "4a", 0.0291, 0.4837, 0.7419], ["H", "4a", 0.0607, 0.2765, 0.3246], ["H", "4a", 0.1455, 0.9613, 0.1022], ["H", "4a", 0.156, 0.3353, 0.1355], ["H", "4a", 0.2202, 0.8079, 0.706], ["H", "4a", 0.232, 0.6661, 0.0673], ["H", "4a", 0.2437, 0.8966, 0.5215], ["S", "4a", 0.0264, 0.6148, 0.5214], ["S", "4a", 0.0457, 0.6466, 0.9093], ["S", "4a", 0.1854, 0.7585, 0.2789]], "relaxed_in": "r²SCAN+rVV10", "starting_structure": "a measured one from the Crystallography Open Database"}, "ground_state": {"method": "r²SCAN+rVV10", "program": "our DFT code", "energy_above_hull_meV_per_atom": 146, "magnetic_order": "none"}, "run_times": {"this_property": ["Our DFT code, r²SCAN+rVV10 single point with Bader charges (72 atoms, 75 k-points): 88 s on 16 vCPUs (Intel Xeon)."]}}